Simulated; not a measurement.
{"formula": "Sr3Ga3SbSi2O14", "space_group": "P321", "property": "point defect", "of": {"defect": "O vacancy", "site": ["O", "6g", 0.094, 0.2223, 0.7711]}, "method": {"name": "DD-RSH-CAM supercell at one k-point, with the atoms held where r²SCAN left them after a search in PBEsol, and corrected for its size", "program": "Our DFT code for the hybrid's energies, with VASP 6.6.1 for the search and the defect's orbitals, our DFT code for the band gap and the permittivities, and pydefect 0.10.1 for the correction", "known_error": "Seven anion vacancies' levels were 0.2 eV from measured ones on average. Those checks against measurement, and any on this hybrid's levels in the notes, took its energies from VASP, and weren't repeated with our DFT code's, which are used here."}, "notes": ["In our tests on nine oxides of Zn, Cd or main-group metals, DD-RSH-CAM's gap was always wider than the measured one, by 0.7 eV on average. So this gap may be too wide, and levels may lie nearer one edge or both than is given.", "The remaining notes are on the crystal's structure and ground state.", "The gap in r²SCAN is typically 20 to 30% too narrow, by our tests."], "caution": "Some of these results are doubtful; see the notes after them.", "structure": {"cell": {"a": 8.286, "c": 5.091}, "sites": [["Sr", "3e", 0.4324, 0, 0], ["Ga", "3f", 0.7493, 0, 0.5], ["Sb", "1a", 0, 0, 0], ["Si", "2d", "1/3", "2/3", 0.4674], ["O", "2d", "1/3", "2/3", 0.7812], ["O", "6g", 0.094, 0.2223, 0.7711], ["O", "6g", 0.1681, 0.6952, 0.3348]], "relaxed_in": "r²SCAN", "starting_structure": "a calculated one from the Materials Cloud three-dimensional crystals database, as copied in the data set Massive Atomic Diversity"}, "values": {"host_band_gap_eV": 7.6, "stable_charges": null, "transition_levels": [{"charges": "+2/0", "above_valence_band_eV": 4.16, "below_conduction_band_eV": 3.43}, {"charges": "0/-2", "above_valence_band_eV": null, "below_conduction_band_eV": null}]}, "ground_state": {"method": "r²SCAN", "program": "our DFT code", "energy_above_hull_meV_per_atom": 0, "magnetic_order": "none"}, "notes_on_the_results": {"notes": ["From another starting structure this defect rearranged the whole cell, so a lower form exists, its energies are upper limits, and its levels may be wrong.", "Charges from +2 to −2 were calculated, in a supercell of 69 atoms whose images lie 9.7 Å apart. There, at one mean-value k-point, away from Γ, VASP relaxed 15 defect structures with PBEsol, and then, with r²SCAN, the best at each charge that the defect held. A relaxation stops, often at its first step in the second functional, once it is predicted to gain under 4 meV more in the first or 8 meV in the second, and that gain is counted. One that runs out of steps may have up to 50 meV left. The size correction (after Kumagai and Oba) uses a static permittivity of 10.7 to 16.2 by axis. Of the two sites on which it settled, it is on the one that is lowest at a charge of +2, by 0.60 eV in PBEsol. Its other charges were started only there, and on another site its levels may differ.", "VASP then ran DD-RSH-CAM on five of the defect's structures and on the perfect cell, with the atoms held. Those are the states that were stable in r²SCAN or might become so, and the hybrid hasn't tested any other charge. The valence-band top is the perfect cell's highest level, moved by r²SCAN's step from its k-point to the true top, and the gap of 7.6 eV is DD-RSH-CAM's by our DFT code. These values leave out spin–orbit coupling, which hardly changes the ground state's gap. DD-RSH-CAM's share of exact exchange falls from 100% at short range to 32% at long range, which is the inverse of the crystal's electronic permittivity, and is half way between at 0.3 Å. Our DFT code then ran each of VASP's DD-RSH-CAM supercells again, with its own PAW files, starting from VASP's spins, and sought no other spin. The hybrid's energies and forces, the potentials for its size corrections and the perfect cell's levels are all our DFT code's. VASP's runs give only the shapes and heights of the defect's orbitals, which decide whether a state counts, and the atoms' shares of the spin.", "The study in r²SCAN has these doubts. At a charge of −2, but for the move of the conduction-band bottom to HSE06's, electrons are bound hardly more deeply than in the perfect crystal, if at all, and may lie on the host. So that charge isn't counted. Whether a charge more negative than 0 is stable isn't known, since that turns on an energy that this method can't give. The hybrid ran only on its structures, so a level beside a charge of −2 isn't settled here either.", "As the Fermi level rises through the gap, the defect's charge seems to go from +2 to 0, then −2. (+2/0) lies 4.16 eV above the valence-band top and 3.43 eV below the conduction-band bottom. It takes more than one electron at once (negative U), and there the charge +1 lies 0.21 eV higher. (0/−2) isn't settled, and came out 6.57 eV above the valence-band top and 1.02 eV below the conduction-band bottom. It takes more than one electron at once (negative U), and there the charge −1 lies 0.19 eV higher.", "Counting from the valence-band top, the study from r²SCAN's energies, in HSE06's gap of 5.5 eV, has (+2/0) at 2.60 eV; (0/−2) at 4.93 eV. That puts (+2/0) 2.91 eV and (0/−2) 0.58 eV below HSE06's conduction-band bottom. Not all of that study's levels are settled.", "At a charge of +2, its nearest Ga (at first 1.83 Å away) moves about 0.2 Å outwards, and its nearest Sb (at first 1.98 Å away) moves about 0.25 Å outwards. At a charge of 0, its nearest Ga (at first 1.83 Å away) moves about 0.2 Å inwards, and its nearest Sb (at first 1.98 Å away) moves about 0.2 Å inwards. At a charge of −2, its nearest Ga (at first 1.83 Å away) moves about 0.25 Å inwards, and its nearest Sb (at first 1.98 Å away) moves by under 0.05 Å on average.", "At a charge of −2, DD-RSH-CAM leaves a force of 1.4 eV/Å, net of any in the perfect cell, on an atom, so that state might gain up to some tenths of an eV by relaxing.", "It didn't settle on every site, so a lower one may have been missed."]}, "run_times": {"this_property": ["Our DFT code, r²SCAN DFPT permittivity and Born charges with their ground state (23 atoms, 36 k-points, further k-points of its own for the field's response): 16 s on 16 vCPUs (AMD EPYC).", "Our DFT code, RPA@r²SCAN dielectric matrix at one q-point with its ground state (23 atoms, 2 k-points, 1,263 empty bands, 150 eV screening cutoff): 42 s on 16 vCPUs (AMD EPYC).", "Our DFT code, DD-RSH-CAM single point (23 atoms, 36 k-points): 74 s on 16 vCPUs (AMD EPYC).", "Our DFT code, DD-RSH-CAM's screened stand-in single point with band energies, 2 runs (23 atoms, 36 k-points): 94 s (bands at 1 k-point) and 2.0 min (bands at 2 k-points) on 16 vCPUs (AMD EPYC).", "Our DFT code, r²SCAN single point (23 atoms, 36 k-points): 17 s on 4 vCPUs (AMD EPYC).", "Our DFT code, HSE06 single point with band energies (23 atoms, 36 k-points, bands at 2 k-points): 90 s on 16 vCPUs (AMD EPYC).", "Our DFT code, r²SCAN single point with band energies (23 atoms, 72 k-points, bands at 4 k-points): 17 s on 4 vCPUs (AMD EPYC).", "Our DFT code, r²SCAN DFPT Γ-point phonons, permittivity and Born charges with their ground state (23 atoms, 36 k-points, further k-points of its own for the field's response): 61 s on 16 vCPUs (AMD EPYC).", "pydefect, finite-size charge corrections, 24 runs: 2 to 4 s each on 4 vCPUs, summing to 62 s.", "Our DFT code, DD-RSH-CAM single point of a supercell, 6 runs (1 k-point): from 2.6 min (68 atoms) to 5.5 min (68 atoms, spin-polarised) on 4 vCPUs (Intel Xeon), summing to 24 min.", "Its runs, timed or not, include those on the perfect crystal, and the semilocal search for the defect's structures."]}}